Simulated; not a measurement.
{"formula": "Sr3MoO6", "space_group": "P2_1/c", "property": "lattice thermal conductivity", "of": {"temperature_K": 300}, "method": {"name": "harmonic phonons by finite displacements in r²SCAN", "program": "Our DFT code for the forces and phonopy 4.13 for the interpolation, with our own scripts for the force constants and sums", "known_error": "In our tests of r²SCAN, 11 of 136 crystals with a measured structure had an imaginary mode, and in 7 crystals whose lowest mode was at 20i to 73i cm⁻¹, VASP's lay within 9 cm⁻¹ of it."}, "notes": ["Wavevectors q are in the reciprocal axes of the conventional cell.", "The remaining notes are on the crystal's structure and ground state.", "The gap in r²SCAN is typically 20 to 30% too narrow, by our tests."], "caution": "Some of these results are doubtful; see the notes after them.", "structure": {"cell": {"a": 5.809, "b": 6.07, "c": 10.154, "beta": 124.84}, "sites": [["Sr", "2a", 0, 0, 0], ["Sr", "4e", 0.2598, 0.0532, 0.7453], ["Mo", "2d", 0.5, 0, 0.5], ["O", "4e", 0.1805, 0.0465, 0.2828], ["O", "4e", 0.2752, 0.6727, 0.0449], ["O", "4e", 0.3989, 0.2369, 0.0646]], "relaxed_in": "r²SCAN", "starting_structure": "a calculated one from the Alexandria database"}, "values": {"conductivity_W_per_m_K": null}, "ground_state": {"method": "r²SCAN", "program": "our DFT code", "energy_above_hull_meV_per_atom": 13, "magnetic_order": "none"}, "notes_on_the_results": {"notes": ["No conductivity was calculated, since the Boltzmann equation needs every phonon to be real.", "There are imaginary modes at 1 of the 8 wavevectors that were calculated. The lowest calculated mode is 19i cm⁻¹ at q = (1/2, 0, 0). It has 65% of its kinetic energy on Sr and 35% on O. O moves furthest. So the crystal would probably distort at 0 K, unless zero-point motion prevents it. Heat can make such a structure stable, which harmonic phonons can't show.", "The remaining notes are on the crystal's structure and ground state.", "The crystal lies 13 meV per atom above another structure of this formula, one built by analogy with a form of Sr₃WO₆, in space group P1."]}, "run_times": {"this_property": ["Our DFT code, r²SCAN single point (20 atoms, 64 k-points): 19 s on 4 vCPUs (AMD EPYC).", "Our DFT code, r²SCAN single point, 145 runs: from 10 s (20 atoms, 64 k-points) to 54 s (40 atoms, 32 k-points) on 16 vCPUs, summing to 55 min.", "Our DFT code, r²SCAN DFPT permittivity and Born charges with their ground state (20 atoms, 60 k-points, further k-points of its own for the field's response): 31 s on 16 vCPUs (AMD EPYC).", "phonopy, phonon spectrum and thermal properties from given force constants (20 atoms): 5 s on 4 vCPUs (AMD EPYC).", "phonopy, phonon density of states from given force constants (20 atoms): 3 s on 4 vCPUs (AMD EPYC).", "Together these used 15 vCPU-hours."]}}